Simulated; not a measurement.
{"formula": "BaPb2Br6", "space_group": "P-31m", "property": "relaxed structure and formation energy", "method": {"name": "r²SCAN+rVV10", "program": "dft"}, "notes": ["A learned potential took the relaxation's first steps, and DFT finished it. No distortion of lower symmetry was looked for, except any that an order of spins or orbitals brings, so the crystal may be unstable against one.", "The values with spin–orbit coupling rest on a further run, with no atom moved. All the others leave it out. In our tests on four compounds of Pb, formation energies lay 0.12 eV per atom below measured enthalpies on average without the coupling, and 0.03 below with it.", "The hull is built from a list of measured and predicted phases of these elements, in the same method. Most of those were relaxed by a learned potential and then loosely by DFT, which in a few left the potential's cell as it was.", "Without spin–orbit coupling, which lowers free atoms of Tl, Pb, Bi and Po, the cohesive energy is too high.", "The formation energy is relative to bcc Ba, fcc Pb and solid Br₂.", "Our list of phases has no other structure of this formula, so none was compared.", "Without spin–orbit coupling, the gap in r²SCAN+rVV10 of a halide of Tl or Pb is typically about 10% too narrow.", "With spin–orbit coupling a gap in r²SCAN+rVV10 is usually too narrow, so it needn't be nearer the real one than the gap without."], "values": {"formation_energy_eV_per_atom": -1.48, "energy_above_hull_meV_per_atom": 76, "cohesive_energy_eV_per_atom": 3.4, "band_gap_eV": 3.62, "gap_is_direct": true, "least_direct_gap_eV": 3.62, "density_g_per_cm3": 4.9, "volume_Å3_per_atom": 38.79, "magnetic_order": "none", "formation_energy_with_spin_orbit_eV_per_atom": -1.415, "band_gap_with_spin_orbit_eV": 2.91, "least_direct_gap_with_spin_orbit_eV": 2.91, "dimensions_of_bonding": 3, "is_polar": false, "nearest_neighbours_Å": {"Pb–Br": 3.02, "Ba–Br": 3.21}, "neighbours": {"Ba": "6 Br at 3.21 Å [BaBr₆ octahedron, angles 86 to 94°]", "Pb": "6 Br at 3.02 Å [PbBr₆ octahedron, angles 86 to 94°]", "Br": "2 Pb at 3.02 Å and 1 Ba at 3.21 Å"}, "lowest_mixture_of_other_formulas": [{"formula": "PbBr2", "space_group": "Pnma", "share_of_atoms": 0.667, "formation_energy_eV_per_atom": -1.055, "structure_is_from": "the Materials Project"}, {"formula": "BaBr2", "space_group": "Pnma", "share_of_atoms": 0.333, "formation_energy_eV_per_atom": -2.556, "structure_is_from": "the Materials Project"}], "energy_above_that_mixture_meV_per_atom": 76}, "structure": {"cell": {"a": 7.66, "c": 6.871}, "sites": [["Ba", "1a", 0, 0, 0], ["Pb", "2d", "1/3", "2/3", 0.5], ["Br", "6k", 0.3551, 0, 0.2483]], "relaxed_in": "r²SCAN+rVV10", "before_relaxation": {"source": "a calculated one, made by putting other elements into a structure from the Materials Project or the Crystallography Open Database and relaxing it with the learned potential PET-OMat", "space_group": "P-31m", "cell": {"a": 7.713, "c": 7.254}, "sites": [["Ba", "1a", 0, 0, 0], ["Pb", "2d", "1/3", "2/3", 0.5], ["Br", "6k", 0.3492, 0, 0.2583]]}}, "notes_on_the_results": {"notes": ["Through its 6 Br, Ba shares corners with 12 Pb. Through its 6 Br, Pb shares edges with 3 Pb, and corners with 6 Ba.", "The relaxed crystal is itself among the listed phases, one from Alexandria.", "No moments survive from a start with parallel spins.", "The band gap is direct, at A."], "on_the_method": {"known_error": "On compounds with a large volume per atom in our tests, it missed measured formation enthalpies by 0.06 eV per atom and volumes by 1.7% on average. Its competing phases and elements may have used any of our builds. Put on one zero, their energies agreed within 0.13 meV per atom in nine of ten, but about one magnetic run in fifty ended in another state."}}, "run_times": {"relaxation_and_ground_state": ["The learned potential PET-MAD, first guess at the structure, which DFT may not use (9 atoms): 17 s on 4 vCPUs (AMD EPYC).", "r²SCAN+rVV10 single point, 2 runs (9 atoms): 4 s (3×3×3 k-mesh) and 7 s (36 k-points, spin-polarised) on 4 vCPUs (AMD EPYC).", "r²SCAN+rVV10 relaxation (9 atoms, 36 k-points, 6 steps): 16 s on 4 vCPUs (AMD EPYC).", "r²SCAN+rVV10 relaxation (9 atoms, 150 k-points, 2 steps): 7 s on 16 vCPUs (Intel Xeon).", "r²SCAN+rVV10 single point with band energies, 2 runs (9 atoms, 36 k-points): 4 s (bands at 3 k-points) and 8 s (bands at 38 k-points) on 4 vCPUs (AMD EPYC).", "r²SCAN+rVV10+SOC single point with band energies, 2 runs (9 atoms, 3×3×3 k-mesh): 4 s (bands at 9 k-points) and 9 s (with a search for the band edges over many further k-points) on 16 vCPUs.", "Together these used 9.1 vCPU-minutes."]}}